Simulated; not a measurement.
{"formula": "Na2TaCl6", "space_group": "P2_1/c", "property": "relaxed structure and formation energy", "method": {"name": "r²SCAN+rVV10", "program": "dft"}, "notes": ["A learned potential took the relaxation's first steps, and DFT finished it. No distortion of lower symmetry was looked for, except any that an order of spins or orbitals brings, so the crystal may be unstable against one.", "The values with spin–orbit coupling rest on a further run, with no atom moved and the spins started along c. All the others leave it out.", "The hull is built from a list of measured and predicted phases of these elements, in the same method. Most of those were relaxed by a learned potential and then loosely by DFT, which in a few left the potential's cell as it was.", "In our tests the cohesive energies of 22 transition metals missed by 0.4 eV per atom on average, and a compound carries its elements' errors in proportion.", "A label such as Cl1 counts that element's sites, in the structure's order.", "The formation energy is relative to bcc Na, bcc Ta and Cl₂ molecules.", "Without a U, the gap in r²SCAN+rVV10 of a compound with moments on an open d shell can be several times too narrow.", "The magnetic orders were compared without spin–orbit coupling, which is strong on Ta, and can change which is lowest.", "r²SCAN+rVV10 can choose the wrong magnetic order, or give one to a crystal that really has none."], "caution": "Some of these results are doubtful; see the notes after them.", "structure": {"cell": {"a": 6.507, "b": 6.854, "c": 11.131, "beta": 121.18}, "sites": [["Na", "4e", 0.3133, 0.1045, 0.7741], ["Ta", "2a", 0, 0, 0], ["Cl", "4e", 0.0983, 0.034, 0.2404], ["Cl", "4e", 0.2249, 0.7038, 0.0624], ["Cl", "4e", 0.3608, 0.1856, 0.06]], "relaxed_in": "r²SCAN+rVV10", "before_relaxation": {"source": "a calculated one from the Alexandria database", "space_group": "P2_1/c", "cell": {"a": 6.774, "b": 7.102, "c": 11.625, "beta": 121.27}, "sites": [["Na", "4e", 0.3181, 0.101, 0.7805], ["Ta", "2a", 0, 0, 0], ["Cl", "4e", 0.0762, 0.0504, 0.2258], ["Cl", "4e", 0.2291, 0.7169, 0.0737], ["Cl", "4e", 0.3467, 0.1821, 0.0587]]}}, "values": {"formation_energy_eV_per_atom": -1.831, "energy_above_hull_meV_per_atom": 40, "cohesive_energy_eV_per_atom": 3.88, "band_gap_eV": 0.43, "gap_is_direct": false, "least_direct_gap_eV": 0.45, "density_g_per_cm3": 3.44, "volume_Å3_per_atom": 23.6, "magnetic_order": "ferromagnetic", "kind_of_order_is_decided_in_this_method": false, "net_moment_μB_per_formula_unit": 1.0, "formation_energy_with_spin_orbit_eV_per_atom": -1.831, "band_gap_with_spin_orbit_eV": 0.41, "dimensions_of_bonding": 3, "is_polar": false, "nearest_neighbours_Å": {"Ta–Cl": 2.39, "Na–Cl": 2.77}, "neighbours": {"Na": "7 Cl at 2.77 to 3.08 Å [1 more Cl at 3.63 Å]", "Ta": "6 Cl (2 at 2.39, 2 at 2.42 and 2 at 2.44 Å) [TaCl₆ octahedron]", "Cl1": "1 Ta at 2.42 Å and 2 Na at 2.77 Å", "Cl2": "1 Ta at 2.39 Å and 2 Na at 2.90 and 2.99 Å", "Cl3": "1 Ta at 2.44 Å and 3 Na (1 at 2.79, 1 at 2.93 and 1 at 3.08 Å)"}, "shortest_distances_of_other_pairs_Å": {"Na–Ta": 3.79}, "lowest_mixture_of_other_formulas": [{"formula": "NaTaCl6", "space_group": "P2_1/c", "share_of_atoms": 0.533, "formation_energy_eV_per_atom": -1.793, "structure_is_from": "the Materials Project"}, {"formula": "NaCl", "space_group": "Fm-3m", "share_of_atoms": 0.311, "formation_energy_eV_per_atom": -2.147, "structure_is_from": "the Materials Project"}, {"formula": "Ta2Cl5", "space_group": "Ia-3d", "share_of_atoms": 0.156, "formation_energy_eV_per_atom": -1.591, "structure_is_from": "the Materials Project"}], "energy_above_that_mixture_meV_per_atom": 40}, "notes_on_the_results": {"notes": ["Through its 7 Cl, Na shares edges with 3 Na and 3 Ta, and corners with 4 Na and 1 Ta. Through its 6 Cl, Ta shares edges with 6 Na, and corners with 2 Na.", "Another structure of this formula, one built by analogy in space group I4/mmm, lies 104 meV per atom above the crystal.", "The magnetic order is undecided, since the lowest states are too close to rank with confidence.", "The gap depends on the order: in r²SCAN+rVV10 and on the same k-points, another state, with opposed spins and no net moment, has a gap that is 0.10 eV wider.", "The band gap is indirect, from a point near k = (0.31, 0, −0.16) to the zone-boundary point k = (0.5, 0, 0). At their nearest, the two edges' k-points lie 0.28 Å⁻¹ apart. Both edges of the gap belong to the majority spin. The least direct gap within one spin lies at the zone-boundary point k = (0.5, 0, 0). Here k is in the reciprocal axes of the conventional cell."], "on_the_method": {"known_error": "On compounds with a large volume per atom in our tests, it missed measured formation enthalpies by 0.06 eV per atom and volumes by 1.7% on average. Its competing phases and elements may have used any of our builds. Put on one zero, their energies agreed within 0.13 meV per atom in nine of ten, but about one magnetic run in fifty ended in another state."}}, "run_times": {"relaxation_and_ground_state": ["The learned potential PET-MAD, first guess at the structure, which DFT may not use (18 atoms): 15 s on 4 vCPUs (AMD EPYC).", "r²SCAN+rVV10 single point, 17 runs (spin-polarised): from 8 s (18 atoms, 32 k-points, light settings) to 87 s (36 atoms, 48 k-points) on 16 vCPUs, summing to 6.5 min.", "r²SCAN+rVV10 single point (18 atoms, 36 k-points, light settings): 12 s on 4 vCPUs (Intel Xeon).", "r²SCAN+rVV10 relaxation (18 atoms, 48 k-points, spin-polarised, 6 steps): 39 s on 16 vCPUs (Intel Xeon).", "r²SCAN+rVV10 single point with band energies, 4 runs (18 atoms, spin-polarised): from 23 s (36 k-points, bands at 18 k-points) to 64 s (96 k-points, bands at 122 k-points) on 16 vCPUs (Intel Xeon), summing to 2.7 min.", "r²SCAN+rVV10+SOC single point with band energies (18 atoms, 36 k-points, bands at 18 k-points): 44 s on 16 vCPUs (Intel Xeon).", "Together these used 2.9 vCPU-hours."]}}